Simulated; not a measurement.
{"material": "amorphous SiO₂/largely crystalline HfO₂ with an oxide layer of 50% B and 50% Ca, at 10.9×10¹⁴ cations/cm²", "family": "thinner and thicker dipole layers between amorphous silica and largely crystalline hafnia", "design": {"dopant": "B", "codopant": "Ca", "share": 50, "cations": 12}, "added_cations_1e14_per_cm2": {"B": 5.44, "Ca": 5.44}, "method": "Learned potentials made this structure. NEP89 quenched the two films, and PET-MAD relaxed them, and then, with every mass set to 25 u, melted the middle of the stack at 5000 K, held it at 3200 K for 4.5 ps, cooled it to 1400 K in 9 ps and then to 100 K, and relaxed it. r²SCAN at 500 eV (PAW, Γ point, dipole correction) then relaxed it for up to 12 steps, towards 0.12 eV/Å. Atoms tagged 0 stayed where the potentials put them, and those tagged 2 moved as one body. The undoped stacks' and crystalline oxides' values were calculated beforehand in the DFT code, with the same PAW files. A threshold shift is the vacuum step of a blank, which is the same stack with a layer of HfO₂, less this stack's. The blank's layer has as many cations as this one. What HSE06 adds to the blank is taken from a blank with eight. No cell was tested for whether bonds still join the silica to the hafnia.", "check_against_measurements": "At this dose the method failed its check. With La, Al and Y, mean shifts from the blank were 0.37 V off, where predicting no shift gives 0.29, though the three came out in the measured order. From the stack with no layer, which wasn't the check's zero, they were 0.20 V off. The measured values were interpolated or scaled from other doses, and the other elements and quantities are unchecked at this one. No measured shift was compared for B. No measured shift was compared for Ca.", "limits": "There is no silicon channel, gate metal or fixed charge, and the layer was put at the interface by hand. The potentials have no explicit long-range electrostatics. PET-MAD's energies favour large dipoles more than r²SCAN's do, so it probably exaggerates differences between layers. The slab's free faces can set its gap. The melt's height is fixed by an assumed volume for each oxide, which the added thickness mostly repeats.", "note": "This is one small glass. Its step scatters from glass to glass by 0.6 to 1.2 V, depending on the layer, so only the mean of many is a prediction. A state's shares are as the DFT code divides it among the atoms, and another division would give other shares.", "zero_of_the_shifts": "The blank only adds HfO₂ to HfO₂, which should shift nothing, yet its vacuum step lies 0.41 ± 0.05 V from that of the stack with no layer, for an unknown cause. So the zero of these shifts is unsure by about that much, and those from the blank were mostly more negative than the measured ones.", "threshold_shift_of_all_cells_V": {"mean": -0.853, "standard_error": 0.074, "cells": 128, "mean_from_the_stack_with_no_layer": -0.443}, "r2SCAN": {"vacuum_step_hafnia_less_silica_eV": -2.744, "slab_gap_eV": 3.142, "highest_filled_state_shares": {"Si": 0.01, "O": 0.94, "Hf": 0.02, "Ca": 0.02, "B": 0.01}, "lowest_empty_state_shares": {"Si": 0.0, "O": 0.41, "Hf": 0.59, "Ca": 0.0, "B": 0.0}, "threshold_shift_V": 0.517, "largest_force_left_eV_per_angstrom": 0.102, "dopants": {"B": {"effective_coordination_number": 3.07, "oxygen_bond_angstrom": 1.388, "share_of_its_oxygens_on_Si": 0.42, "share_of_its_oxygens_on_Hf": 0.42}, "Ca": {"effective_coordination_number": 4.87, "oxygen_bond_angstrom": 2.372, "share_of_its_oxygens_on_Si": 0.26, "share_of_its_oxygens_on_Hf": 0.65}}, "Si_O_Si_bridges": 42, "oxygens_on_one_Si": 12, "O_O_bonds": 0}, "structure_from_the_learned_potentials": {"cell_angstrom": [10.5, 10.5, 30.0], "elements": "Si O O O O O O Si O Si O O Si O Si Si O O O O O O O Si O Si Si Si O Si O O Si O Si O O O Si Si O O O O O O Si Si O O O O O O Si Si O O O O O Si Si O O O O Si O Si O Si O Hf Hf O Hf Hf Hf O O Hf Hf O O Hf Hf O Hf O O O O O O O Hf O Hf Hf O O O Hf O O O O O O Hf O O Hf O O O Hf O O O Hf O O O Hf O Hf O O O O O O O Hf Hf O Hf Hf O O O O O O Ca O B O B Ca Ca O B O O B O B Ca O O O Ca B O O O O Ca", "tags": "000101010101000101100110101010011100000101101001111000110010110010111110122221212221221211212122211112212211221111111222222112211121212112212111111111111111111111111111111", "positions_angstrom": [[4.192, 7.309, 6.423], [10.113, 2.678, 7.099], [5.676, 0.878, 5.301], [7.162, 7.635, 14.352], [7.445, 2.252, 6.806], [1.117, 9.96, 12.352], [2.158, 2.069, 6.577], [2.257, 0.56, 12.177], [2.629, 6.923, 6.195], [8.5, 1.028, 14.11], [1.363, 6.406, 8.524], [2.668, 5.864, 10.701], [7.486, 5.762, 8.757], [6.693, 7.176, 8.644], [5.198, 10.013, 6.12], [8.828, 0.246, 9.881], [8.448, 8.192, 6.556], [7.757, 5.031, 10.147], [6.877, 5.013, 12.529], [10.499, 6.681, 6.156], [5.989, 3.708, 5.433], [3.766, 3.428, 10.097], [1.054, 7.939, 10.586], [3.377, 1.341, 7.373], [9.52, 8.444, 12.207], [1.363, 6.176, 6.896], [0.904, 2.356, 14.048], [5.959, 2.256, 6.183], [3.604, 10.199, 11.982], [1.162, 3.162, 7.259], [6.44, 9.789, 7.141], [9.114, 3.827, 12.083], [1.259, 6.405, 10.164], [10.318, 10.201, 10.199], [8.837, 1.728, 7.404], [5.156, 6.067, 6.064], [8.263, 9.516, 8.959], [6.666, 4.734, 7.803], [5.213, 7.354, 9.261], [10.276, 4.862, 12.5], [4.788, 8.552, 5.517], [0.205, 4.427, 16.995], [5.02, 5.874, 9.955], [4.737, 2.256, 7.283], [5.822, 0.586, 11.32], [1.644, 3.34, 8.815], [6.424, 5.077, 6.209], [5.106, 9.679, 11.57], [5.796, 8.942, 12.852], [2.194, 1.49, 13.532], [1.148, 2.218, 15.685], [8.926, 6.031, 8.074], [8.643, 1.626, 9.011], [3.774, 10.405, 6.789], [5.458, 5.16, 13.266], [7.643, 4.069, 11.447], [4.245, 7.67, 8.021], [7.83, 5.786, 5.709], [5.076, 8.579, 10.343], [1.404, 4.589, 6.573], [9.872, 6.018, 13.532], [0.191, 9.092, 11.337], [8.938, 6.659, 6.563], [8.978, 0.225, 6.791], [0.855, 3.908, 13.465], [2.813, 1.052, 8.87], [0.268, 5.442, 11.046], [2.552, 2.395, 9.77], [1.942, 1.741, 11.097], [3.946, 4.917, 10.72], [6.913, 2.673, 11.197], [8.029, 9.513, 7.349], [6.268, 8.829, 18.885], [9.583, 1.607, 24.272], [4.336, 9.44, 23.171], [0.837, 8.001, 24.696], [6.084, 1.605, 24.273], [0.636, 10.372, 19.346], [9.583, 6.856, 24.271], [4.392, 8.805, 21.07], [2.585, 8.324, 22.879], [7.833, 9.443, 23.175], [2.585, 6.853, 24.268], [4.326, 3.901, 21.082], [0.831, 5.56, 24.638], [0.834, 4.19, 23.17], [9.657, 7.636, 20.542], [7.829, 5.563, 24.645], [2.57, 2.738, 20.691], [9.668, 8.964, 19.012], [7.835, 2.755, 24.698], [8.762, 10.003, 14.451], [6.085, 3.076, 22.883], [5.445, 4.377, 14.666], [7.836, 8.004, 24.699], [4.334, 8.001, 24.697], [7.833, 4.193, 23.173], [2.474, 3.918, 19.06], [7.729, 5.001, 19.412], [7.861, 10.076, 19.106], [9.324, 1.012, 19.577], [2.584, 3.073, 22.878], [4.332, 2.752, 24.697], [4.391, 4.922, 19.156], [7.83, 0.314, 24.647], [9.572, 0.354, 22.688], [9.523, 3.767, 19.166], [5.985, 6.146, 19.452], [0.837, 2.752, 24.696], [2.58, 0.349, 22.686], [2.55, 8.025, 20.538], [7.842, 9.065, 21.019], [9.131, 6.931, 16.219], [5.868, 2.398, 20.665], [8.081, 0.299, 17.266], [6.563, 0.93, 19.66], [0.87, 6.685, 20.22], [0.835, 9.44, 23.17], [9.583, 8.328, 22.883], [6.08, 0.352, 22.687], [0.831, 0.31, 24.64], [4.334, 4.19, 23.17], [2.581, 5.599, 22.686], [7.801, 3.482, 21.053], [4.051, 1.569, 20.041], [6.085, 6.853, 24.272], [6.078, 5.602, 22.685], [6.157, 7.815, 20.578], [0.748, 9.128, 21.078], [3.507, 6.506, 19.862], [4.335, 0.31, 24.643], [7.636, 5.421, 17.372], [6.085, 8.326, 22.884], [2.356, 9.29, 18.959], [9.572, 5.603, 22.686], [0.796, 5.136, 18.678], [9.723, 2.583, 20.749], [9.584, 3.077, 22.883], [2.584, 1.604, 24.27], [9.28, 8.066, 14.159], [4.334, 5.559, 24.641], [5.898, 0.984, 16.502], [7.984, 6.53, 20.753], [0.785, 3.888, 21.09], [6.083, 3.643, 19.1], [2.926, 0.645, 16.438], [5.918, 6.308, 15.978], [3.835, 7.58, 16.438], [1.738, 1.231, 16.53], [0.832, 0.822, 17.531], [7.234, 0.971, 16.455], [9.658, 2.45, 17.137], [5.437, 2.145, 14.606], [9.927, 1.75, 13.781], [3.289, 6.507, 17.041], [4.112, 5.388, 17.237], [1.935, 6.446, 17.399], [8.745, 6.268, 17.287], [1.074, 1.425, 20.53], [6.091, 7.805, 13.549], [4.565, 0.109, 18.262], [7.174, 1.399, 13.221], [5.158, 6.752, 13.553], [4.311, 4.612, 12.267], [0.651, 5.88, 15.395], [7.023, 1.301, 11.691], [9.386, 6.317, 18.601], [7.943, 1.811, 15.523], [8.182, 0.556, 11.298], [0.601, 8.128, 14.929], [2.009, 8.9, 16.389]]}, "structure_after_r2SCAN": {"cell_angstrom": [10.5, 10.5, 30.0], "elements": "Si O O O O O O Si O Si O O Si O Si Si O O O O O O O Si O Si Si Si O Si O O Si O Si O O O Si Si O O O O O O Si Si O O O O O O Si Si O O O O O Si Si O O O O Si O Si O Si O Hf Hf O Hf Hf Hf O O Hf Hf O O Hf Hf O Hf O O O O O O O Hf O Hf Hf O O O Hf O O O O O O Hf O O Hf O O O Hf O O O Hf O O O Hf O Hf O O O O O O O Hf Hf O Hf Hf O O O O O O Ca O B O B Ca Ca O B O O B O B Ca O O O Ca B O O O O Ca", "tags": "000101010101000101100110101010011100000101101001111000110010110010111110122221212221221211212122211112212211221111111222222112211121212112212111111111111111111111111111111", "positions_angstrom": [[4.192, 7.309, 6.423], [10.113, 2.678, 7.099], [5.676, 0.878, 5.301], [7.156, 7.675, 14.262], [7.445, 2.252, 6.806], [1.211, 9.97, 12.285], [2.158, 2.069, 6.577], [2.295, 0.626, 12.166], [2.629, 6.923, 6.195], [8.438, 1.105, 14.006], [1.363, 6.406, 8.524], [2.607, 5.776, 10.726], [7.486, 5.762, 8.757], [6.693, 7.176, 8.644], [5.198, 10.013, 6.12], [8.861, 0.247, 9.862], [8.448, 8.192, 6.556], [7.737, 5.09, 10.173], [6.849, 4.959, 12.549], [10.499, 6.681, 6.156], [5.989, 3.708, 5.433], [3.802, 3.418, 10.07], [1.122, 7.948, 10.584], [3.377, 1.341, 7.373], [9.553, 8.537, 12.153], [1.363, 6.176, 6.896], [0.849, 2.45, 13.953], [5.959, 2.256, 6.183], [3.712, 10.378, 12.03], [1.162, 3.162, 7.259], [6.44, 9.789, 7.141], [9.086, 3.86, 12.076], [1.253, 6.408, 10.145], [10.368, 10.214, 10.137], [8.837, 1.728, 7.404], [5.156, 6.067, 6.064], [8.263, 9.516, 8.959], [6.666, 4.734, 7.803], [5.213, 7.354, 9.261], [10.228, 4.933, 12.439], [4.788, 8.552, 5.517], [0.192, 4.731, 16.928], [4.989, 5.895, 9.98], [4.737, 2.256, 7.283], [5.93, 0.552, 11.082], [1.644, 3.34, 8.815], [6.424, 5.077, 6.209], [5.139, 9.736, 11.493], [5.847, 9.035, 12.784], [2.141, 1.539, 13.533], [1.059, 2.461, 15.596], [8.926, 6.031, 8.074], [8.643, 1.626, 9.011], [3.774, 10.405, 6.789], [5.427, 5.222, 13.23], [7.623, 4.077, 11.421], [4.245, 7.67, 8.021], [7.83, 5.786, 5.709], [5.025, 8.582, 10.333], [1.404, 4.589, 6.573], [9.847, 6.09, 13.485], [0.257, 9.124, 11.28], [8.938, 6.659, 6.563], [8.978, 0.225, 6.791], [0.836, 3.985, 13.357], [2.813, 1.052, 8.87], [0.178, 5.509, 10.983], [2.569, 2.406, 9.751], [1.95, 1.801, 11.099], [3.932, 4.902, 10.71], [6.928, 2.687, 11.096], [8.029, 9.513, 7.349], [6.158, 9.204, 18.84], [9.49, 2.036, 24.214], [4.243, 9.869, 23.113], [0.744, 8.43, 24.638], [5.991, 2.034, 24.215], [0.522, 10.741, 19.294], [9.49, 7.285, 24.213], [4.306, 9.246, 21.026], [2.492, 8.752, 22.821], [7.74, 9.872, 23.117], [2.492, 7.282, 24.21], [4.242, 4.308, 21.036], [0.738, 5.989, 24.58], [0.742, 4.618, 23.112], [9.582, 8.011, 20.493], [7.736, 5.992, 24.587], [2.479, 3.148, 20.64], [9.564, 9.315, 18.959], [7.742, 3.184, 24.64], [8.685, 10.099, 14.435], [5.992, 3.504, 22.825], [5.372, 4.535, 14.68], [7.743, 8.433, 24.641], [4.241, 8.43, 24.639], [7.74, 4.622, 23.115], [2.41, 4.333, 19.027], [7.663, 5.352, 19.337], [7.752, 10.448, 19.078], [9.204, 1.309, 19.68], [2.492, 3.502, 22.82], [4.239, 3.181, 24.639], [4.329, 5.319, 19.115], [7.737, 0.742, 24.589], [9.48, 0.783, 22.63], [9.449, 4.072, 19.085], [5.955, 6.52, 19.336], [0.744, 3.18, 24.638], [2.487, 0.778, 22.628], [2.473, 8.426, 20.487], [7.725, 9.431, 20.974], [9.152, 7.13, 16.11], [5.774, 2.779, 20.61], [8.073, 0.722, 17.27], [6.452, 1.315, 19.594], [0.81, 7.086, 20.145], [0.742, 9.868, 23.112], [9.49, 8.756, 22.825], [5.987, 0.781, 22.629], [0.738, 0.739, 24.582], [4.241, 4.619, 23.112], [2.488, 6.028, 22.628], [7.72, 3.89, 21.002], [3.965, 1.977, 20.001], [5.992, 7.282, 24.214], [5.986, 6.031, 22.627], [6.043, 8.178, 20.507], [0.656, 9.525, 21.033], [3.537, 6.947, 19.856], [4.242, 0.739, 24.585], [7.622, 5.657, 17.274], [5.992, 8.755, 22.826], [2.252, 9.657, 18.908], [9.479, 6.032, 22.628], [0.726, 5.501, 18.591], [9.643, 2.958, 20.7], [9.491, 3.506, 22.825], [2.492, 2.033, 24.212], [9.266, 8.172, 14.092], [4.241, 5.988, 24.584], [5.852, 1.178, 16.423], [7.917, 6.899, 20.674], [0.696, 4.288, 21.044], [5.989, 4.014, 19.049], [2.803, 0.921, 16.45], [5.874, 6.484, 15.885], [3.778, 7.874, 16.303], [1.624, 1.53, 16.506], [0.7, 1.219, 17.518], [7.187, 1.225, 16.375], [9.543, 2.818, 16.976], [5.428, 2.29, 14.485], [9.89, 1.803, 13.702], [3.243, 6.832, 16.955], [4.056, 5.72, 17.194], [1.894, 6.783, 17.344], [8.729, 6.507, 17.183], [0.997, 1.835, 20.425], [6.105, 7.875, 13.436], [4.452, 0.457, 18.22], [7.096, 1.426, 13.116], [5.158, 6.835, 13.394], [4.291, 4.598, 12.268], [0.746, 6.055, 15.243], [7.048, 1.316, 11.578], [9.327, 6.628, 18.513], [7.856, 1.988, 15.362], [8.275, 0.611, 11.302], [0.603, 8.272, 14.807], [1.934, 9.156, 16.259]]}, "run_times": ["melt and quench of 2 cells with the learned potential PET-MAD, 64 runs (171 atoms): 2,069 to 6,524 s each on 4 vCPUs (AMD EPYC, Intel Xeon).", "r²SCAN relaxation, 128 runs (171 atoms): 123 to 849 s each on 16 vCPUs (AMD EPYC, Intel Xeon).", "HSE06 single point, 4 runs (171 atoms): 473 to 707 s each on 16 vCPUs (AMD EPYC)."]}